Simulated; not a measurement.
{"formula": "YPd", "space_group": "Cmcm", "property": "core-level binding energy in X-ray photoemission", "of": {"line": "Pd 3d5/2"}, "method": {"name": "HSE06 without the valence electrons' spin–orbit coupling, with a core electron lifted to the Fermi level on one atom in a supercell of 24 atoms, and the valence electrons relaxed (ΔSCF)", "program": "dft", "known_error": "In our tests without moments, this calculation in HSE06 put 15 measured lines of elements past Ti too low by 0.4 to 2.8 eV, so only differences between one element's crystals should be set against measurements."}, "notes": ["The energies are the calculation's own, with no measured line to set their scale. In the supercell, the DFT code's search for a lower state of the electrons was off. Satellites, vibrations and surfaces are left out."], "structure": {"cell": {"a": 3.726, "b": 10.484, "c": 4.568}, "sites": [["Y", "4c", 0, 0.1371, 0.25], ["Pd", "4c", 0, 0.4146, 0.25]], "relaxed_in": "r²SCAN", "starting_structure": "a calculated one from the Materials Project"}, "values": {"binding_energy_from_the_fermi_level_eV": 334.43, "counted_from": "the Fermi level"}, "ground_state": {"method": "r²SCAN", "program": "dft", "energy_above_hull_meV_per_atom": 0, "magnetic_order": "none"}, "notes_on_the_results": {"notes": ["The same calculation in plain r²SCAN gives 336.74 eV. Part of that difference is the core's own, and alike in all of the element's crystals."]}, "run_times": {"this_property": ["HSE06 single point (4 atoms, 270 k-points): 61 s on 16 vCPUs (AMD EPYC).", "HSE06 ΔSCF core-level binding energy from a ground state and a spin-polarised core-hole run (24 atoms, 45 k-points): 11 min on 32 vCPUs (AMD EPYC).", "r²SCAN single point (4 atoms, 270 k-points): 3 s on 4 vCPUs (AMD EPYC).", "r²SCAN ΔSCF core-level binding energy from a ground state and a spin-polarised core-hole run (24 atoms, 45 k-points): 39 s on 16 vCPUs (AMD EPYC).", "Together these used 6.4 vCPU-hours."]}}